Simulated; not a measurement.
{"material": "amorphous Si₅₀Li₂₅Sr₂₅ oxide", "family": "silicate glasses and oxynitrides", "design": {"base": "Si", "second": "Sr", "second_percent": 25, "third": "Li", "third_percent": 25, "fourth": null, "fourth_percent": 0, "nitrogen": 0}, "nominal_atomic_percent": {"Li": 10.53, "O": 57.89, "Si": 21.05, "Sr": 10.53}, "method": "One cell of this glass, which learned potentials quenched from the melt and DFT then relaxed. One cell's values scatter about the glass's. Springs kept the hot anions from pairing. So fast a quench leaves more disorder than a real glass has, and the composition may really crystallise or unmix. VASP then calculated the cells in r²SCAN+rVV10 at one k-point, without spin. A learned potential proposes how the ions follow a strain or a field, and directions in which it slides are pinned. That can leave one cell's modulus a fifth too high. The moduli are Voigt's averages, an upper bound. Neighbours are counted within 1.32 times the cation's usual distance to its three nearest anions, and their means are over the cations. The mean bond length averages each kind of bond's median. The formation energy is from the elements' crystals and molecules, with no correction. The electrons' responses are plain r²SCAN's. The spectrum is of independent electrons on a finer mesh, with the empty bands raised by HSE06's shift. Tauc's line is fitted where α is 30,000 to 200,000 per cm, and no gap is given where it ends well below the cells' lowest transitions. The index is at 633 nm, from ε∞ in a finite field, with that spectrum's dispersion.", "check_against_measurements": {"summary": "Against measurements on dense films and bulk glasses of oxides and oxynitrides, this method's mean error, and its root-mean-square error in a change, were: density 1% low and 5% (45 cases); Young's modulus 18% low and 21% (29 cases); index 1% high and 3% (34 cases); dielectric constant κ 3% low and 37% (76 cases); Tauc gap 13% low and 23% (31 cases, and 1 with no value). Over amorphous materials of all sorts, they were 1% high and 2% for 50 bond lengths, and 1% high and 13% for 53 coordination numbers. No formation energy or thermal conductivity was compared.", "properties": {"density": {"bar": "met", "least_change_taken_as_resolved": "12%"}, "Young's modulus": {"bar": "missed, with an error in a change of 21% (23% among films), against a bar of 11% and 64% for predicting no change", "least_change_taken_as_resolved": "26%"}, "refractive index": {"bar": "missed, with an error in a change of 4.1% among films, against a bar of 3.5% and 19% for predicting no change", "least_change_taken_as_resolved": "7%"}, "dielectric constant κ": {"bar": "missed, with an error in a change of 37% (45% among films), against a bar of 15% and 90% for predicting no change", "least_change_taken_as_resolved": "45%"}, "Tauc gap": {"bar": "missed, with an error in a change of 23%, against a bar of 9% and 39% for predicting no change", "least_change_taken_as_resolved": "26%"}, "mean bond length": {"bar": "missed, with an error in a change of 2.7% among films, against a bar of 2% and 22% for predicting no change", "least_change_taken_as_resolved": "4%"}, "mean coordination number": {"bar": "missed, with an error in a change of 13% (15% among films), against a bar of 10% and 69% for predicting no change", "least_change_taken_as_resolved": "17%"}}}, "atoms_in_the_cell": {"Li": 10, "O": 57, "Si": 21, "Sr": 10}, "density_g_per_cm3": 3.108, "youngs_modulus_gpa": 74.846, "mean_coordination": 4.732, "mean_bond_length_angstrom": 2.055, "formation_energy_ev_per_atom": -3.018, "static_dielectric_constant": 7.45, "refractive_index": 1.598, "tauc_gap_ev": 6.154, "bulk_modulus_gpa": 58.073, "shear_modulus_gpa": 29.118, "electronic_dielectric_constant": 2.517, "hse06_gap_between_levels_at_gamma_ev": 5.758, "failures": [], "structure_from_the_learned_potential": {"cubic_cell_side_angstrom": 10.972, "positions_angstrom": {"Li": [[6.335, 10.559, 4.853], [7.656, 3.466, 3.374], [6.156, 5.074, 1.377], [4.374, 8.677, 10.885], [1.237, 5.637, 4.75], [10.35, 9.204, 9.225], [9.53, 5.31, 3.712], [4.124, 10.838, 6.233], [4.803, 4.091, 3.062], [5.573, 9.966, 8.166]], "O": [[4.526, 0.574, 2.494], [1.352, 7.825, 4.678], [1.478, 6.034, 0.426], [10.644, 5.035, 5.68], [8.803, 0.134, 6.441], [3.982, 6.781, 10.849], [2.38, 10.256, 5.273], [8.852, 3.459, 9.979], [6.452, 7.361, 4.966], [7.874, 5.855, 10.875], [8.591, 8.503, 10.435], [10.068, 4.713, 0.953], [5.261, 4.969, 5.211], [9.985, 7.03, 3.797], [0.919, 2.32, 3.281], [2.649, 5.604, 5.873], [5.563, 9.47, 6.357], [3.254, 10.524, 10.05], [1.321, 8.888, 9.633], [9.681, 1.597, 2.048], [7.867, 1.699, 8.3], [3.874, 8.108, 4.862], [10.872, 7.899, 7.774], [8.053, 6.805, 8.454], [2.749, 8.995, 1.061], [4.212, 4.382, 7.535], [6.72, 3.99, 8.565], [7.589, 10.108, 8.549], [6.028, 2.613, 3.35], [5.475, 5.963, 2.86], [2.383, 8.505, 7.153], [4.081, 2.012, 10.341], [0.469, 4.213, 9.747], [0.893, 10.798, 0.449], [10.253, 6.591, 10.139], [0.214, 2.549, 6.506], [10.405, 0.582, 4.429], [2.281, 2.92, 1.175], [10.041, 0.152, 8.795], [7.378, 10.667, 0.191], [7.732, 5.189, 4.236], [1.994, 1.549, 8.743], [8.028, 10.393, 3.95], [1.983, 4.845, 3.083], [7.596, 3.751, 1.401], [4.985, 1.003, 5.119], [3.441, 2.692, 3.623], [2.118, 6.511, 8.855], [3.125, 4.44, 10.066], [4.462, 0.69, 8.024], [4.76, 3.857, 1.09], [0.199, 9.281, 2.819], [4.824, 6.879, 6.928], [9.528, 3.034, 4.417], [8.914, 3.744, 7.119], [5.921, 8.708, 9.86], [10.089, 9.171, 5.271]], "Si": [[8.695, 6.937, 9.884], [8.131, 3.316, 8.496], [1.383, 7.891, 8.309], [2.146, 3.304, 2.819], [6.303, 5.864, 4.235], [2.715, 6.008, 10.31], [10.313, 1.919, 3.467], [4.782, 1.645, 3.662], [3.419, 0.961, 9.218], [2.003, 9.792, 10.853], [0.112, 5.345, 10.784], [10.097, 3.564, 5.948], [8.562, 4.397, 0.36], [10.857, 8.309, 4.023], [8.63, 0.281, 8.057], [5.234, 8.028, 5.821], [9.221, 10.536, 4.966], [7.275, 9.512, 10.073], [3.571, 3.326, 0.205], [4.137, 5.439, 6.34], [2.462, 8.677, 5.523]], "Sr": [[3.145, 6.902, 2.43], [6.228, 1.694, 1.001], [9.276, 10.168, 1.675], [1.755, 4.069, 7.721], [5.729, 6.094, 9.093], [2.132, 10.828, 2.775], [5.624, 2.59, 6.859], [9.106, 6.86, 6.254], [0.772, 0.322, 6.91], [0.088, 1.924, 10.561]]}}, "structure_relaxed_by_dft": {"cubic_cell_side_angstrom": 10.935, "positions_angstrom": {"Li": [[6.33, 10.576, 4.846], [7.67, 3.413, 3.346], [6.084, 5.127, 1.31], [4.36, 8.626, 10.914], [1.088, 5.593, 4.684], [10.305, 9.097, 9.244], [9.406, 5.397, 3.103], [4.14, 10.848, 6.249], [4.835, 4.093, 3.05], [5.521, 9.93, 8.163]], "O": [[4.413, 0.609, 2.486], [1.484, 7.969, 4.531], [1.444, 6.066, 0.419], [10.802, 4.879, 5.995], [8.839, 10.93, 6.446], [3.972, 6.734, 10.834], [2.439, 10.324, 5.307], [8.837, 3.467, 9.942], [6.521, 7.361, 4.93], [7.795, 5.851, 10.816], [8.521, 8.481, 10.376], [9.973, 4.793, 0.98], [5.361, 4.967, 5.197], [10.296, 6.721, 3.893], [0.962, 2.266, 3.378], [2.704, 5.67, 5.664], [5.628, 9.481, 6.348], [3.262, 10.482, 10.039], [1.339, 8.864, 9.579], [9.646, 1.672, 2.123], [7.898, 1.689, 8.228], [3.962, 8.184, 4.815], [10.864, 7.89, 7.699], [7.99, 6.764, 8.379], [2.719, 8.949, 1.082], [4.165, 4.414, 7.449], [6.604, 3.893, 8.691], [7.494, 10.102, 8.538], [6.024, 2.582, 3.325], [5.454, 5.991, 2.842], [2.424, 8.492, 7.104], [4.069, 2.008, 10.332], [0.448, 4.227, 9.729], [0.884, 10.772, 0.45], [10.182, 6.598, 10.07], [10.923, 2.381, 6.791], [10.415, 0.502, 4.432], [2.248, 2.868, 1.193], [9.982, 0.066, 8.851], [7.274, 10.626, 0.216], [7.788, 5.22, 4.072], [1.995, 1.533, 8.733], [8.001, 10.374, 3.922], [1.866, 4.825, 3.026], [7.531, 3.755, 1.387], [4.975, 1.031, 5.115], [3.455, 2.774, 3.651], [2.139, 6.495, 8.804], [3.074, 4.412, 10.033], [4.475, 0.698, 8.016], [4.699, 3.874, 1.119], [0.058, 9.116, 2.681], [4.847, 6.887, 6.857], [9.537, 2.989, 4.538], [8.702, 3.826, 7.075], [5.858, 8.648, 9.818], [10.012, 8.998, 5.156]], "Si": [[8.616, 6.922, 9.816], [8.047, 3.304, 8.494], [1.412, 7.875, 8.25], [2.127, 3.288, 2.828], [6.347, 5.878, 4.176], [2.692, 5.99, 10.28], [10.307, 1.903, 3.551], [4.742, 1.66, 3.658], [3.426, 0.956, 9.207], [1.995, 9.754, 10.824], [0.082, 5.371, 10.749], [10.021, 3.491, 6.088], [8.492, 4.399, 0.341], [10.871, 8.186, 3.952], [8.608, 0.237, 8.043], [5.308, 8.047, 5.782], [9.207, 10.417, 4.938], [7.196, 9.479, 10.046], [3.526, 3.315, 0.223], [4.151, 5.462, 6.237], [2.55, 8.734, 5.484]], "Sr": [[3.098, 6.866, 2.487], [6.156, 1.704, 0.99], [9.231, 10.247, 1.62], [1.712, 4.072, 7.648], [5.655, 6.069, 9.033], [2.064, 10.741, 2.784], [5.595, 2.616, 6.834], [9.151, 6.692, 6.218], [0.776, 0.217, 6.983], [0.105, 1.912, 10.434]]}}, "run_times": ["melt and quench on the learned potential PET-MAD-S 1.6 (with VASP's single points, to correct its pressure), 6 runs (98 to 101 atoms): 5,914 to 7,505 s each on 4 vCPUs (AMD EPYC).", "r²SCAN+rVV10 relaxation in VASP, 6 runs (98 to 101 atoms): 317 to 981 s each on 16 vCPUs (AMD EPYC, Intel Xeon).", "r²SCAN response to a field in VASP, 4 runs (98 to 101 atoms): 1,314 to 1,871 s each on 16 vCPUs (AMD EPYC).", "r²SCAN+rVV10 force constants in VASP, 4 runs (98 to 101 atoms): 363 to 696 s each on 16 vCPUs (AMD EPYC, Intel Xeon).", "r²SCAN+rVV10 elastic constants in VASP, 6 runs (98 to 101 atoms): 744 to 1,038 s each on 16 vCPUs (AMD EPYC, Intel Xeon).", "HSE06 levels in VASP, 4 runs (98 to 101 atoms): 117 to 241 s each on 16 vCPUs (AMD EPYC, Intel Xeon).", "r²SCAN optical spectrum in VASP, 4 runs (98 to 101 atoms): 406 to 715 s each on 16 vCPUs (AMD EPYC, Intel Xeon)."]}